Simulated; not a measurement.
{"material": "amorphous La₀.₇Be₀.₃O₀.₈₂N₀.₃₅ on GaSb", "family": "amorphous insulators on silicon, germanium and other cubic channels", "design": {"channel": "GaSb", "host": "La", "guest": "Be", "share": 0.3, "nitrogen": 0.3}, "what": "one cell of amorphous La₀.₇Be₀.₃O₀.₈₂N₀.₃₅", "formula": "Be14La33N17O38", "method": "Quenched from the melt with the learned potential PET-MAD, which also gave the vibrations, and relaxed with its cell in r²SCAN (our DFT code). The gap with vibrations is from one snapshot, so its difference from the gap at rest is noisy. A gap is at Γ. It passes over one filled level for every 20 anions, and up to as many empty ones that are spread over fewer than ten atoms. The optical permittivity is from r²SCAN in VASP.", "check_against_measurements": {"summary": "This method failed its check, against internal photoemission from one group on 12 channels and photoemission from seven groups on silicon. Between channels, a change in the insulator's conduction edge over the channel's valence edge was 0.68 eV off (root mean square), where 0.5 was allowed and predicting no change gives 0.70. A change of insulator was 0.69 eV off for electrons, against 0.64, and 0.87 for holes, against 0.92. Without silica, both were about twice as far off as predicting no change. Against internal photoemission, the conduction edges of insulators other than silica lay 0.5 eV too low on silicon, on average, and 0.5 eV too high on germanium. Barriers for holes were 0.7 eV too high on average, and Al₂O₃'s and HfO₂'s on silicon 0.9 to 2.3 eV too high. Nine of the alloy channels weren't compared, SiGe among them. The channel's gap, which the barrier for electrons subtracts, is unchecked, as are the density, the permittivity and the bonds.", "properties": {}}, "caveats": ["By our own rule, a cell is partly crystallised if its cations' strongest Bragg peak is over half a perfect crystal's. Glassy ones have 0.15 to 0.4 of it, and some lie between.", "The hybrid's gaps of these glasses can miss those of real films by about 2 eV either way. Silica's is 9.9 eV against a measured 8.9 (Afanas'ev and Stesmans, 2000)."], "quench_ps": 14.7, "partly_crystallised": false, "density_g_cm3": 5.735, "optical_permittivity_zz": 4.936, "gap_ev": {"r2scan": 2.639, "hse06": 3.426, "dielectric_dependent_pbe0": 3.801, "dielectric_dependent_pbe0_with_vibrations": 3.548}, "cations": {"Be": {"anions_around": 3.357, "median_bond_angstrom": 1.614}, "La": {"anions_around": 6.424, "median_bond_angstrom": 2.526}}, "largest_force_left_ev_angstrom": 0.04, "structure_from_learned_potential": {"lattice_angstrom": [[11.69, 0.0, 0.0], [0.0, 11.69, 0.0], [0.0, 0.0, 11.69]], "sites_fractional": [["N", 0.6806, 0.3751, 0.0098], ["Be", 0.6067, 0.6292, 0.6364], ["La", 0.2597, 0.8992, 0.811], ["La", 0.3851, 0.708, 0.0783], ["Be", 0.1881, 0.4892, 0.4764], ["La", 0.3079, 0.2256, 0.3412], ["O", 0.3928, 0.2325, 0.5749], ["Be", 0.6474, 0.67, 0.0568], ["O", 0.253, 0.0571, 0.6836], ["O", 0.0039, 0.8494, 0.9383], ["La", 0.1233, 0.9137, 0.1345], ["O", 0.2912, 0.198, 0.947], ["O", 0.9285, 0.3039, 0.1237], ["O", 0.6879, 0.5407, 0.5841], ["La", 0.8596, 0.7481, 0.8048], ["La", 0.1565, 0.5332, 0.2462], ["O", 0.3303, 0.4648, 0.7991], ["N", 0.4531, 0.926, 0.7621], ["La", 0.7386, 0.8968, 0.0632], ["N", 0.7968, 0.7029, 0.4418], ["O", 0.7072, 0.6122, 0.9413], ["La", 0.9101, 0.7488, 0.2731], ["O", 0.2296, 0.6144, 0.4365], ["La", 0.4019, 0.3748, 0.9924], ["N", 0.7495, 0.7049, 0.1566], ["O", 0.534, 0.4867, 0.8769], ["La", 0.7418, 0.8948, 0.5069], ["O", 0.0354, 0.1608, 0.6643], ["O", 0.6008, 0.4842, 0.3904], ["O", 0.9076, 0.292, 0.3646], ["La", 0.9873, 0.4454, 0.7413], ["La", 0.4398, 0.0162, 0.5668], ["La", 0.2608, 0.2471, 0.7524], ["N", 0.8634, 0.0649, 0.4994], ["O", 0.8892, 0.6166, 0.6483], ["O", 0.4104, 0.2775, 0.1661], ["O", 0.7749, 0.9349, 0.2869], ["La", 0.0471, 0.2905, 0.5003], ["N", 0.2766, 0.6917, 0.8512], ["La", 0.8431, 0.5137, 0.067], ["La", 0.3785, 0.0782, 0.0745], ["O", 0.2914, 0.999, 0.4238], ["N", 0.1953, 0.3846, 0.3859], ["O", 0.2918, 0.9078, 0.0131], ["O", 0.1159, 0.1314, 0.4077], ["La", 0.6045, 0.0461, 0.2782], ["Be", 0.4862, 0.2776, 0.6615], ["O", 0.787, 0.437, 0.2474], ["La", 0.6771, 0.3725, 0.7756], ["La", 0.1022, 0.9903, 0.5583], ["Be", 0.455, 0.5157, 0.7788], ["O", 0.9989, 0.5881, 0.3721], ["La", 0.5804, 0.0665, 0.8317], ["La", 0.8373, 0.4886, 0.4319], ["N", 0.0832, 0.9043, 0.3388], ["Be", 0.8532, 0.3148, 0.2421], ["O", 0.6487, 0.0636, 0.6338], ["O", 0.5579, 0.562, 0.1036], ["La", 0.5957, 0.3594, 0.2288], ["La", 0.2885, 0.625, 0.6529], ["N", 0.9403, 0.027, 0.0843], ["N", 0.2718, 0.5266, 0.0285], ["N", 0.5312, 0.2043, 0.3825], ["N", 0.1214, 0.4896, 0.6022], ["La", 0.0816, 0.2082, 0.0294], ["Be", 0.6024, 0.4581, 0.5207], ["O", 0.7452, 0.2054, 0.2438], ["O", 0.0028, 0.6107, 0.1389], ["Be", 0.1795, 0.0276, 0.3366], ["O", 0.2109, 0.7296, 0.1867], ["La", 0.7699, 0.1976, 0.0314], ["Be", 0.9726, 0.9801, 0.9579], ["La", 0.5505, 0.7618, 0.8186], ["Be", 0.0365, 0.1792, 0.7942], ["Be", 0.6181, 0.5041, 0.9829], ["Be", 0.2905, 0.5589, 0.8926], ["N", 0.5808, 0.3391, 0.5866], ["O", 0.5591, 0.9139, 0.4343], ["N", 0.0815, 0.2934, 0.8506], ["La", 0.736, 0.2175, 0.4917], ["Be", 0.7746, 0.6559, 0.5803], ["O", 0.4401, 0.7519, 0.2636], ["N", 0.6025, 0.0564, 0.0657], ["La", 0.9278, 0.0755, 0.3022], ["N", 0.2187, 0.0788, 0.2006], ["N", 0.4846, 0.6105, 0.6847], ["O", 0.5697, 0.7795, 0.0188], ["O", 0.9335, 0.8654, 0.6548], ["Be", 0.4988, 0.2689, 0.4951], ["La", 0.1055, 0.6716, 0.9801], ["O", 0.7366, 0.9121, 0.8536], ["O", 0.751, 0.1953, 0.8246], ["O", 0.4906, 0.253, 0.7886], ["La", 0.6126, 0.6759, 0.3065], ["O", 0.6888, 0.7362, 0.6609], ["O", 0.8544, 0.3526, 0.6044], ["La", 0.2794, 0.7993, 0.3697], ["La", 0.0323, 0.6962, 0.538], ["La", 0.8518, 0.0532, 0.7112], ["O", 0.9603, 0.5814, 0.8877], ["O", 0.0022, 0.074, 0.8681], ["O", 0.1988, 0.8074, 0.6009]]}, "structure_after_r2scan": {"lattice_angstrom": [[11.894, -0.127, 0.309], [-0.127, 11.59, 0.341], [0.309, 0.341, 11.689]], "sites_fractional": [["N", 0.6953, 0.381, 0.9904], ["Be", 0.6094, 0.6328, 0.6316], ["La", 0.2668, 0.8974, 0.8164], ["La", 0.3838, 0.7067, 0.0823], ["Be", 0.1986, 0.4763, 0.4861], ["La", 0.3078, 0.22, 0.3399], ["O", 0.3949, 0.2379, 0.5877], ["Be", 0.641, 0.6632, 0.0607], ["O", 0.2481, 0.0601, 0.69], ["O", 0.0099, 0.8457, 0.932], ["La", 0.1302, 0.901, 0.1483], ["O", 0.2841, 0.2091, 0.952], ["O", 0.9263, 0.3007, 0.1195], ["O", 0.6881, 0.5439, 0.5805], ["La", 0.8631, 0.7435, 0.8016], ["La", 0.1524, 0.5347, 0.2528], ["O", 0.3396, 0.4674, 0.8083], ["N", 0.4553, 0.9264, 0.7644], ["La", 0.725, 0.8948, 0.0538], ["N", 0.8055, 0.7114, 0.4422], ["O", 0.715, 0.6247, 0.942], ["La", 0.8963, 0.7571, 0.259], ["O", 0.2275, 0.6102, 0.4481], ["La", 0.4096, 0.3765, 0.9911], ["N", 0.7357, 0.7002, 0.1635], ["O", 0.5464, 0.5034, 0.8619], ["La", 0.7352, 0.8975, 0.5066], ["O", 0.027, 0.1596, 0.6708], ["O", 0.5982, 0.4999, 0.3877], ["O", 0.9054, 0.2906, 0.3565], ["La", 0.9859, 0.4381, 0.7371], ["La", 0.4387, 0.0234, 0.5685], ["La", 0.2509, 0.2665, 0.7484], ["N", 0.8538, 0.0649, 0.4954], ["O", 0.8924, 0.6166, 0.644], ["O", 0.4237, 0.2648, 0.1634], ["O", 0.7596, 0.9319, 0.2917], ["La", 0.0378, 0.285, 0.4935], ["N", 0.2843, 0.6908, 0.8541], ["La", 0.8434, 0.5161, 0.0619], ["La", 0.3764, 0.078, 0.0702], ["O", 0.2901, 0.0057, 0.4282], ["N", 0.2001, 0.3812, 0.3871], ["O", 0.2938, 0.9016, 0.0173], ["O", 0.111, 0.1265, 0.4039], ["La", 0.5984, 0.0526, 0.2744], ["Be", 0.4879, 0.2818, 0.667], ["O", 0.7827, 0.4304, 0.2431], ["La", 0.6825, 0.3752, 0.7596], ["La", 0.1112, 0.991, 0.5709], ["Be", 0.4608, 0.522, 0.7705], ["O", 0.9977, 0.5825, 0.3772], ["La", 0.5777, 0.0695, 0.8298], ["La", 0.8306, 0.4908, 0.4235], ["N", 0.0906, 0.8918, 0.3584], ["Be", 0.8465, 0.3092, 0.2377], ["O", 0.6413, 0.0723, 0.6287], ["O", 0.556, 0.5458, 0.0901], ["La", 0.5932, 0.3726, 0.2287], ["La", 0.2839, 0.6213, 0.6561], ["N", 0.9546, 0.9992, 0.1032], ["N", 0.2737, 0.5216, 0.0371], ["N", 0.5242, 0.2061, 0.389], ["N", 0.1461, 0.449, 0.6198], ["La", 0.0824, 0.2087, 0.0329], ["Be", 0.5991, 0.468, 0.518], ["O", 0.7429, 0.2028, 0.2418], ["O", 0.9975, 0.62, 0.1382], ["Be", 0.1762, 0.0207, 0.3413], ["O", 0.2227, 0.7228, 0.2049], ["La", 0.773, 0.2027, 0.0203], ["Be", 0.9759, 0.9698, 0.9688], ["La", 0.5515, 0.7589, 0.8145], ["Be", 0.0248, 0.1747, 0.8009], ["Be", 0.6282, 0.5083, 0.9666], ["Be", 0.2959, 0.5579, 0.9004], ["N", 0.5815, 0.3428, 0.5806], ["O", 0.5495, 0.9096, 0.441], ["N", 0.0733, 0.2888, 0.8516], ["La", 0.7284, 0.217, 0.4862], ["Be", 0.7814, 0.6556, 0.5796], ["O", 0.4466, 0.7673, 0.2584], ["N", 0.6063, 0.0556, 0.0615], ["La", 0.9271, 0.0757, 0.3013], ["N", 0.2252, 0.0671, 0.2039], ["N", 0.4821, 0.6176, 0.6665], ["O", 0.5679, 0.7734, 0.0157], ["O", 0.9404, 0.8694, 0.653], ["Be", 0.4959, 0.2751, 0.4986], ["La", 0.1059, 0.6701, 0.9742], ["O", 0.7341, 0.9094, 0.8451], ["O", 0.7474, 0.1942, 0.817], ["O", 0.4954, 0.259, 0.7949], ["La", 0.6075, 0.7016, 0.3268], ["O", 0.6951, 0.7322, 0.6618], ["O", 0.8525, 0.3542, 0.5958], ["La", 0.2912, 0.8021, 0.3798], ["La", 0.0284, 0.7153, 0.5163], ["La", 0.8477, 0.0525, 0.7098], ["O", 0.9687, 0.5802, 0.8815], ["O", 0.9727, 0.0769, 0.8824], ["O", 0.2022, 0.8044, 0.6014]]}, "run_times": ["r²SCAN and HSE06 on the channel's crystal in our DFT code (8 atoms): 64 s on 16 vCPUs (AMD EPYC).", "melt, quench and vibrations of the glass with PET-MAD, 6 runs (102 atoms): 1,011 to 2,398 s each on 4 vCPUs (AMD EPYC, Intel Xeon).", "r²SCAN relaxation of the glass in our DFT code, 6 runs (102 atoms): 305 to 897 s each on 16 vCPUs (Intel Xeon).", "levels of the glass in our DFT code, once with HSE06 and twice with dielectric-dependent PBE0, 6 runs (102 atoms): 375 to 579 s each on 16 vCPUs (Intel Xeon).", "melt and quench of the insulator on the channel with PET-MAD, 10 runs (257 atoms): 570 to 1,571 s each on 16 vCPUs (AMD EPYC).", "r²SCAN relaxation of the stack in our DFT code, 10 runs (257 atoms): 537 to 1,566 s each on 16 vCPUs (AMD EPYC, Intel Xeon)."]}